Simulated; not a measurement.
{"formula": "ZrI4", "space_group": "C2/c", "property": "dielectric response", "method": {"name": "r²SCAN perturbation theory for the field, and r²SCAN+rVV10 finite displacements for the vibrations, at 0 K", "program": "dft", "known_error": "In our tests against measurements, in r²SCAN, electronic permittivities over 5, in transition metals' compounds, were typically 16% too high (12 crystals), and static ones under 20 in those compounds were 13% off (10, mostly measured at room temperature)."}, "notes": ["The indices and the reflectance, at normal incidence, hold well below the gap and above the vibrations, and the polarisability is by Clausius and Mossotti's relation. A single permittivity is a mean over directions, and the single index and the reflectance follow from the mean electronic permittivity. The principal indices are listed lowest first, and the birefringence is their spread.", "Tensors have x along a and y in the plane of a and b, and a Born tensor is that of the atom at its site's listed position, with a row for each direction of the field. An element's sites are numbered in the structure's order.", "The listed frequencies are harmonic, at Γ and transverse, with each degenerate set given once. Stability away from Γ wasn't calculated.", "The values leave out spin–orbit coupling.", "The remaining notes are on the crystal's structure and ground state.", "The gap of a halide in r²SCAN+rVV10 is typically 25 to 35% too narrow, by our tests.", "With spin–orbit coupling a gap in r²SCAN+rVV10 is usually too narrow, so it needn't be nearer the real one than the gap without."], "caution": "The crystal's structure or ground state is in some doubt; see the notes after the results.", "structure": {"cell": {"a": 11.826, "b": 11.837, "c": 12.982, "beta": 116.33}, "sites": [["Zr", "8f", 0.078, 0.1398, 0.1247], ["I", "8f", 0.0537, 0.3681, 0.1159], ["I", "8f", 0.0639, 0.117, 0.6207], ["I", "8f", 0.1754, 0.1172, 0.3705], ["I", "8f", 0.1882, 0.3756, 0.8652]], "relaxed_in": "r²SCAN+rVV10", "starting_structure": "a calculated one from the Materials Cloud three-dimensional crystals database, as copied in the data set Massive Atomic Diversity"}, "values": {"static_permittivity": 7.5, "electronic_permittivity": 5.02, "ionic_permittivity": 2.48, "refractive_index": 2.24, "principal_refractive_indices": [2.176, 2.235, 2.311], "birefringence": 0.135, "reflectance_below_the_gap": 0.147, "electronic_polarisability_Å3_per_formula_unit": 27.8, "static_permittivity_tensor": [[7.08, 0, -1.86], [0, 6.71, 0], [-1.86, 0, 8.72]], "electronic_permittivity_tensor": [[5.03, 0, -0.3], [0, 4.99, 0], [-0.3, 0, 5.05]], "born_charges_e": [{"site": "Zr", "mean": 4.19, "tensor": [[4.16, -0.13, -0.71], [-0.32, 4.08, 0.48], [-0.63, 0.64, 4.33]]}, {"site": "I1", "mean": -0.96, "tensor": [[-0.3, 0.06, 0.06], [0.19, -2.23, 0.08], [0.05, 0, -0.36]]}, {"site": "I2", "mean": -1.12, "tensor": [[-0.23, -0.01, 0.09], [0.08, -1.32, 0.53], [-0.02, 0.63, -1.82]]}, {"site": "I3", "mean": -1.12, "tensor": [[-1.35, 0.05, 0.63], [-0.01, -0.22, 0.1], [0.62, 0.11, -1.78]]}, {"site": "I4", "mean": -0.99, "tensor": [[-2.29, 0.15, -0.07], [0.11, -0.3, -0.06], [-0.02, -0.14, -0.37]]}], "infrared_active_frequencies_cm-1": [28, 32, 35, 39, 45, 49, 50, 53, 59, 60, 71, 71, 74, 75, 77, 94, 99, 110, 111, 134, 138, 170, 182, 204, 218, 219, 227], "permittivity_that_each_adds": [0.01, 0.01, 0.0, 0.01, 0.0, 0.07, 0.0, 0.16, 0.03, 0.0, 0.03, 0.04, 0.21, 0.02, 0.0, 0.25, 0.02, 0.02, 0.0, 0.04, 0.04, 0.73, 0.12, 0.19, 0.27, 0.02, 0.17], "other_optical_frequencies_cm-1": [26, 30, 36, 39, 45, 46, 47, 50, 50, 52, 57, 58, 62, 72, 73, 74, 78, 84, 98, 98, 106, 111, 132, 134, 175, 182, 216, 217, 218, 220], "highest_polar_longitudinal_frequency_cm-1": 243}, "ground_state": {"method": "r²SCAN+rVV10", "program": "dft", "energy_above_hull_meV_per_atom": 0, "magnetic_order": "none"}, "notes_on_the_results": {"notes": ["Of the 2.48 that the ions add to the mean permittivity, 0.73 comes from the vibration at 170 cm⁻¹ (kinetic energy 63% Zr and 37% I), 0.27 from that at 218 cm⁻¹ (67% Zr and 33% I) and 0.25 from that at 94 cm⁻¹ (95% I). The lowest vibration that adds 0.1 or more is at 53 cm⁻¹ (89% I and 11% Zr), and adds 0.16. The polar vibrations' mean frequency, weighted by what each adds and taken over inverse squares, is 102 cm⁻¹. That leaves out those under 49 cm⁻¹, which together add only 0.03.", "The lowest optical vibration's kinetic energy is 95% I, and the highest one's 72% Zr and 28% I.", "The structure's symmetry forbids piezoelectricity.", "The remaining notes are on the crystal's structure and ground state.", "The ground state's band edges weren't searched for again with spin–orbit coupling, so its gap with that may be too wide."]}, "run_times": {"this_property": ["r²SCAN+rVV10 finite-difference Γ-point phonons with their ground state (20 atoms, 24 k-points): 6.0 min on 16 vCPUs (Intel Xeon).", "r²SCAN DFPT permittivity and Born charges with their ground state (20 atoms, 24 k-points, further k-points of its own for the field's response): 55 s on 16 vCPUs (Intel Xeon).", "Together these used 1.8 vCPU-hours."]}}